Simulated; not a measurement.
{"formula": "KCd2Zn2P3", "space_group": "R-3m", "property": "electric field gradients and quadrupole couplings", "method": {"name": "r²SCAN", "program": "dft", "known_error": "In our tests on 74 crystals, 83 quadrupole couplings of various elements lay typically 10% from the measured ones, and within 25% four times in five, though small ones can be far off."}, "notes": ["The gradients are for atoms at rest. Vzz is the tensor's principal value of largest size. A coupling is the size of eQVzz/h, for the isotope's tabulated quadrupole moment Q (Stone, IAEA, INDC(NDS)-0833, 2021). A site's number counts its element's sites in the structure's order."], "caution": "Some of these results are doubtful; see the notes after them.", "values": {"sites": {"K": {"Vzz_1e21_V_per_m2": -1.3, "asymmetry": 0.0, "isotope": "39K", "quadrupole_coupling_size_MHz": 1.89, "highest_NQR_line_MHz": 0.946}, "Cd": {"Vzz_1e21_V_per_m2": 15.9, "asymmetry": 0.0}, "Zn": {"Vzz_1e21_V_per_m2": -5.37, "asymmetry": 0.0, "Vzz_axis": "along c (towards a neighbouring P)", "isotope": "67Zn", "quadrupole_coupling_size_MHz": 15.8, "highest_NQR_line_MHz": 4.75}, "P1": {"Vzz_1e21_V_per_m2": -4.9, "asymmetry": 0.0}, "P2": {"Vzz_1e21_V_per_m2": 0.91, "asymmetry": 0.0}}}, "structure": {"cell": {"a": 4.295, "c": 33.701}, "sites": [["K", "3a", 0, 0, 0], ["Cd", "6c", 0, 0, 0.4144], ["Zn", "6c", 0, 0, 0.1963], ["P", "3b", 0, 0, 0.5], ["P", "6c", 0, 0, 0.2666]], "relaxed_in": "r²SCAN", "starting_structure": "a calculated one from the Open Quantum Materials Database"}, "ground_state": {"method": "r²SCAN", "program": "dft", "energy_above_hull_meV_per_atom": 67, "magnetic_order": "none"}, "notes_on_the_results": {"notes": ["At K, Cd, P1 and P2, a coarser mesh of k-points may change the gradient by up to a quarter, or by 0.04 × 10²¹ V/m² where it is small.", "The remaining notes are on the crystal's structure and ground state.", "The crystal lies 67 meV per atom above another structure of this formula, one from our own calculations in space group R-3m too but with its atoms arranged differently.", "The ground state's bands, in r²SCAN, touch or overlap only slightly, and that functional can close a real gap."]}, "run_times": {"this_property": ["r²SCAN single point with electric field gradients, 2 runs (8 atoms): 8 s (1,323 k-points) and 9 s (2,700 k-points) on 16 vCPUs."]}}